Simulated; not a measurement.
{"formula": "K2TlCuCl6", "space_group": "I4/m", "property": "band gap", "method": {"name": "HSE06, without phonons or spin–orbit coupling", "program": "dft", "known_error": "In our tests HSE06 closed several narrow gaps, of up to 0.3 eV, and an optical one of 0.75 eV. A zero can also be false where the real crystal has a lower symmetry."}, "notes": ["The calculation keeps the crystal's symmetry, so it could miss a gap that needs orbitals or charges to order, or atoms to pair.", "The remaining notes are on the crystal's structure and ground state.", "r²SCAN binds monovalent Cu in halides too weakly against divalent Cu and the metal, by 0.3 to 0.5 eV for each Cu atom in our tests against measurement. So it makes the real CuCl, CuBr and CuI unstable, and halides with less Cu too stable.", "Without a U, r²SCAN+rVV10 can turn an insulating oxide or halide with moments into a metal.", "r²SCAN+rVV10 can give a metal moments that are too large, or that the real one lacks, and can choose the wrong order."], "caution": "Some of these results are doubtful; see the notes after them.", "values": {"band_gap_eV": 0.0}, "structure": {"cell": {"a": 6.953, "c": 10.454}, "sites": [["K", "4d", 0, 0.5, 0.25], ["Tl", "2a", 0, 0, 0], ["Cu", "2b", 0, 0, 0.5], ["Cl", "4e", 0, 0, 0.254], ["Cl", "8h", 0.2078, 0.3229, 0]], "relaxed_in": "r²SCAN+rVV10", "starting_structure": "a calculated one from the Open Quantum Materials Database"}, "ground_state": {"method": "r²SCAN+rVV10", "program": "dft", "energy_above_hull_meV_per_atom": 34, "band_gap_eV": 0.0, "band_gap_with_spin_orbit_eV": 0.0, "magnetic_order": "ferromagnetic", "kind_of_order_is_decided_in_this_method": false}, "notes_on_the_results": {"notes": ["HSE06 loses the moments that r²SCAN+rVV10 has, so its result is for a state without any.", "The valence and conduction bands overlap, by at least 0.04 eV.", "It isn't counted as a half-metal in HSE06: the majority spin has a gap of 0.14 eV, but the Fermi level lies at or beyond its upper edge.", "The remaining notes are on the crystal's structure and ground state.", "The magnetic order is undecided, since the lowest states are too close to rank with confidence."]}, "run_times": {"this_property": ["HSE06 single point with band energies (10 atoms, 4×4×4 k-mesh, bands at 4 k-points, spin-polarised): 44 s on 16 vCPUs (Intel Xeon).", "PBEsol+U single point (10 atoms, 16 k-points, spin-polarised): 9 s on 4 vCPUs (Intel Xeon).", "HSE06 single point (10 atoms, 4×4×4 k-mesh, spin-polarised): 48 s on 16 vCPUs (Intel Xeon).", "Together these used 25 vCPU-minutes."]}}